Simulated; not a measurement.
{"case": "Cl as an interstitial at the interface of PtSi(110) on Si(111)", "method": "The results below are calculated by density functional theory, and not measured. Each follows the name of its functional. The learned potential PET-MAD relaxed 343 starting structures. From its lowest, the roomiest holes, forms found in other regions and displacements of the best, r²SCAN in our DFT code (PAW, 500 eV, Gaussian smearing of 0.1 eV) relaxed 39 to 0.02 eV/Å on a shifted 3×2 k-mesh, and gave the listed sites' values on 6×4. The slab has a dipole correction. Its two ends are held, at the distance that PET-MAD's relaxation or else the clean cell gave, unless r²SCAN's stress across it was over 0.3 GPa and so reset that. HSE06, also in our DFT code, ran on the whole cell at r²SCAN's structures. Its value is its difference from r²SCAN on 3×2, added to r²SCAN's. Taking that on 2×1 instead moves the energies and shifts that are given by up to 0.05 eV. For 4 of HSE06's sites our DFT code warned that a state with a gap or unpaired electrons might lie lower, which wasn't pursued. Band edges are the bulk crystal's in the same functional, placed in the cell by the potential at its atoms. For the lower density, only each region's lowest site, and any undistorted rival of a distorted one, were relaxed again by r²SCAN in a wider cell, with spin where they had it and values on 3×3. The meshes leave a change of under about 0.03 eV between the densities unresolved. A site has spin only where a moment is given. Nothing has spin–orbit coupling.", "check_against_measurements": "This method failed its check against measurements: r²SCAN missed 14 segregation and partition energies at silicides and germanides by 0.46 eV (root mean square), against 0.28 eV for guessing zero, though nearly all of those rest on one study each and about half weren't at equilibrium. Its shifts at the lowest site missed 22 measured changes in the effective barrier, mostly at unknown densities of dopant, by 0.26 eV, against 0.29 eV for guessing no change, and had the right sign for only 11 of the 15 that were 0.1 eV or more. No measurement tested the segregation energy from the semiconductor's interior, which site is lowest, the barriers themselves, or any value in HSE06 or at the lower density.", "numerical_checks": "In 24 cases at contacts, r²SCAN single points in VASP came within 0.08 eV of our DFT code's for one segregation energy each and any shift, and a finer k-mesh moved those by up to 0.04 eV. A longer search found no lower site for that energy but for a form of Se in Si that only a dense sheet can take. A slab thinner by a fifth moved four dopants' energies at one contact by up to 0.07 eV from the semiconductor's interior and 0.13 eV from the metal's.", "limits": "This is one ordered interface at 0 K, with one dopant atom in each cell. It has no steps, dislocations, vacancies, clusters or second phases, which can dominate a real sample, and nothing tests whether so much of the dopant would dissolve.", "interface": "Calculated figures here are r²SCAN's, unless another method is named. PtSi (MnP type, space group Pnma, with a = 5.61, b = 3.61 and c = 5.95 Å before straining) is laid with its (110) face on Si(111), and its [0 0 1] direction along the semiconductor's [1 0 −1]. The semiconductor has r²SCAN's own lattice, and the contact is strained to fit it, by −2.9% along that direction and −0.1% across it. That leaves it under a mean compression of 2.8 GPa, which a relaxed film lacks. That stress raises a dopant's energy inside the contact by about 0.09 eV for each 5 Å³ that it adds, and does the opposite for one that shrinks the crystal. This orientation was picked because it fits a small cell, and needn't be the one in which a real film grows. Inside the contact, atoms have relaxed 0.09 Å (root mean square) off the strained crystal's sites. The Si ends in a plane of 6 Si. The next plane has 6 Si, and the one over it 5 Pt. At the interface, 3 Si and 1 Pt lie off the contact's own sites, and are counted with it. The bonds from the semiconductor to the contact, up to 1.2 times the sum of the covalent radii, are 6 Si–Si of 2.29 to 2.46 Å. The contact lacks 1 Pt, whose site 3.7 Å over the boundary is empty. The slab has 29 Å of the semiconductor under 16 Å of the contact. The contact's far face is held on the strained crystal's sites, and is bare. Hydrogen closes every bond of the semiconductor's far face. The learned potential PET-MAD searched over where each crystal ends and how the two lie, with single atoms of Pt and Si added or removed, and r²SCAN relaxed 10 of its lowest structures. The lowest of those was taken. Short anneals with that potential then found no lower arrangement of the same atoms, and in r²SCAN another is only 0.17 eV higher. The search may have missed a lower structure, and kept only abrupt ones, so any mixing or further reaction of the two crystals is left out. The structure wasn't compared with a measured one.", "definitions": "The segregation energy is that of the cell with Cl on the lowest site found at the interface, less that with it on the lowest found in one side's interior, both as an interstitial. It is negative where the dopant prefers the interface, which reaches from about 3.1 Å under the boundary to 3.6 Å over it. The boundary is the height at which Si, below, meets PtSi. The energies in sites count from that lowest site at the interface. Every cell is neutral and has one dopant, so in an interior too the dopants form a sheet. Its carriers can pass to the other side, 1 to 2 nm away, so that reference isn't a bulk crystal's at a set Fermi level. The shift is the doped cell's barrier for electrons less the clean cell's, from the electrostatic potential at the deep atoms of each side, so that it includes any band bending in the first 1 to 2 nm. The barrier for holes changes by as much the other way. A barrier lies between the Fermi level and a band edge of bulk Si, and is negative where the Fermi level is in that band. Cl was also tried in place of Pt or Si, with DFT only where the potential put that near the lowest. Sites that replace different atoms are compared at the chemical potentials that the crystals Si and PtSi set.", "warnings": ["Some of these results are doubtful; see the notes after them."], "dopant_density_in_1e14_per_cm2": 1.3, "segregation_energy_eV": {"from the interior of Si": {"r2SCAN": -2.62, "HSE06": -2.58}, "from the interior of PtSi": {"r2SCAN": -5.04, "HSE06": -5.5}}, "electron_barrier_shift_eV": {"r2SCAN": 0.0, "HSE06": 0.0}, "lowest_site_at_the_interface": {"relaxed_in": "r2SCAN", "place": "the interface", "sort": "as an interstitial", "height_over_the_boundary_A": 0.4, "neighbours": "1 Si at 2.08 Å", "largest_move_of_another_atom_A": 2.2}, "partition_energy_eV": {"inside PtSi less inside Si": {"r2SCAN": 2.43, "HSE06": 2.92}}, "barriers_eV": {"r2SCAN": {"clean": {"for electrons": 0.39, "for holes": 0.38}, "doped": {"for electrons": 0.39, "for holes": 0.38}}, "HSE06": {"clean": {"for electrons": 0.56, "for holes": 0.59}, "doped": {"for electrons": 0.56, "for holes": 0.59}}}, "at_a_lower_density_in_r2SCAN": {"dopant_density_in_1e14_per_cm2": 0.65, "segregation_energy_eV": {"from the interior of Si": -2.3, "from the interior of PtSi": -5.23}, "electron_barrier_shift_eV": 0.08, "neighbours_at_the_interface": "1 Si at 2.09 Å"}, "over_all_sorts_of_site_in_r2SCAN": {"lowest_sort": {"at the interface": "in place of Si", "inside Si": "as an interstitial", "inside PtSi": "in place of Si"}, "segregation_energy_eV": {"from the interior of Si": -2.89, "from the interior of PtSi": -3.27}, "electron_barrier_shift_eV": -0.08}, "sites": [{"relaxed_in": "r2SCAN", "place": "the interior of Si", "sort": "as an interstitial", "height_over_the_boundary_A": -15.7, "neighbours": "2 Si at 2.16 to 2.18 Å", "largest_move_of_another_atom_A": 0.8, "counts_as_the_interface": false, "energy_eV": {"r2SCAN": 2.62, "HSE06": 2.58}, "raises_the_upper_ends_levels_against_the_lowers_by_eV": {"r2SCAN": 0.45}}, {"relaxed_in": "r2SCAN", "place": "the interior of Si", "sort": "as an interstitial", "height_over_the_boundary_A": -14.9, "neighbours": "2 Si at 2.15 to 2.18 Å", "largest_move_of_another_atom_A": 0.8, "counts_as_the_interface": false, "energy_eV": {"r2SCAN": 2.72}, "raises_the_upper_ends_levels_against_the_lowers_by_eV": {"r2SCAN": 0.46}}, {"relaxed_in": "r2SCAN", "place": "the interface", "sort": "as an interstitial", "height_over_the_boundary_A": 0.4, "neighbours": "1 Si at 2.08 Å", "largest_move_of_another_atom_A": 2.2, "counts_as_the_interface": true, "energy_eV": {"r2SCAN": 0.0, "HSE06": 0.0}, "electron_barrier_shift_eV": {"r2SCAN": 0.0, "HSE06": 0.0}}, {"relaxed_in": "r2SCAN", "place": "the interface", "sort": "as an interstitial", "height_over_the_boundary_A": 0.5, "neighbours": "2 Si at 2.18 to 2.41 Å and 1 Pt at 2.68 Å", "largest_move_of_another_atom_A": 0.9, "counts_as_the_interface": true, "energy_eV": {"r2SCAN": 0.22}, "electron_barrier_shift_eV": {"r2SCAN": -0.27}}, {"relaxed_in": "r2SCAN", "place": "the first atomic layer of PtSi", "sort": "in place of Si", "height_over_the_boundary_A": 0.7, "neighbours": "1 Si at 2.11 Å and 1 Pt at 2.72 Å", "replaces_atom": 126, "moved_off_that_site_A": 1.2, "largest_move_of_another_atom_A": 1.2, "counts_as_the_interface": true, "energy_eV": {"r2SCAN": -0.27, "HSE06": -0.2}, "electron_barrier_shift_eV": {"r2SCAN": -0.08, "HSE06": -0.09}}, {"relaxed_in": "r2SCAN", "place": "the interface", "sort": "as an interstitial", "height_over_the_boundary_A": 0.9, "neighbours": "2 Si at 2.15 to 2.53 Å", "largest_move_of_another_atom_A": 1.4, "counts_as_the_interface": true, "energy_eV": {"r2SCAN": 0.7}, "electron_barrier_shift_eV": {"r2SCAN": 0.11}}, {"relaxed_in": "r2SCAN", "place": "the interface", "sort": "as an interstitial", "height_over_the_boundary_A": 1.2, "neighbours": "1 Si at 2.25 Å and 1 Pt at 2.47 Å", "largest_move_of_another_atom_A": 1.1, "counts_as_the_interface": true, "energy_eV": {"r2SCAN": 0.51}, "electron_barrier_shift_eV": {"r2SCAN": 0.07}}, {"relaxed_in": "r2SCAN", "place": "the interior of PtSi", "sort": "in place of Si", "height_over_the_boundary_A": 7.4, "neighbours": "6 Pt at 2.60 to 2.87 Å", "replaces_atom": 160, "counts_as_the_interface": false, "energy_eV": {"r2SCAN": 3.0}}, {"relaxed_in": "r2SCAN", "place": "the interior of PtSi", "sort": "as an interstitial", "height_over_the_boundary_A": 8.6, "neighbours": "1 Si at 2.09 Å and 2 Pt at 2.43 to 2.48 Å", "largest_move_of_another_atom_A": 0.8, "counts_as_the_interface": false, "energy_eV": {"r2SCAN": 5.04, "HSE06": 5.5}}, {"relaxed_in": "r2SCAN", "place": "the interior of PtSi", "sort": "in place of Pt", "height_over_the_boundary_A": 8.7, "neighbours": "2 Si at 2.14 to 2.27 Å", "replaces_atom": 188, "moved_off_that_site_A": 0.7, "counts_as_the_interface": false, "energy_eV": {"r2SCAN": 3.07}}], "change_in_an_electrons_potential_energy": {"about": "In r²SCAN, with the dopant on that lowest site: the median over the other atoms in slices of 4 Å, against the deep atoms of Si.", "height_over_the_boundary_A": [-30, -27, -23, -18, -14, -10, -6, -2, 2, 6, 10, 14, 16], "eV": [0.0, 0.0, 0.0, 0.0, 0.0, 0.0, -0.01, -0.03, 0.07, 0.02, -0.01, 0.0, 0.01]}, "structures": {"about": "Cartesian positions in Å, both relaxed in r²SCAN. The doped one has the lowest site at the interface, and began from PET-MAD's relaxed structure. Atoms count from 1.", "cell": [[0.0, 6.6678, 0.0], [-11.5489, 0.0, 0.0], [0.0, 0.0, 61.2814]], "boundary_z": 38.18, "held_atoms": [1, 2, 8, 9, 15, 16, 22, 23, 29, 30, 36, 37, 43, 44, 45, 46, 47, 48, 179, 180, 181, 182, 183, 184, 185, 203, 204, 205, 206, 207, 208, 209], "clean": ["Si -3.852 2.207 7.995", "Si -1.927 3.318 8.755", "Si -1.927 3.312 11.110", "Si -0.002 4.423 11.896", "Si -0.003 4.419 14.253", "Si -9.627 5.529 15.039", "Si -9.627 5.525 17.397", "Si -5.777 5.540 7.995", "Si -3.852 6.652 8.755", "Si -3.852 6.646 11.109", "Si -1.927 1.089 11.896", "Si -1.927 1.085 14.253", "Si -0.003 2.195 15.039", "Si -0.003 2.191 17.397", "Si -0.002 2.207 7.995", "Si -9.627 3.318 8.755", "Si -9.627 3.312 11.110", "Si -7.702 4.423 11.896", "Si -7.702 4.419 14.253", "Si -5.777 5.529 15.039", "Si -5.777 5.525 17.396", "Si -1.927 5.540 7.995", "Si -0.002 6.652 8.755", "Si -0.002 6.646 11.110", "Si -9.627 1.089 11.896", "Si -9.627 1.085 14.253", "Si -7.702 2.195 15.039", "Si -7.702 2.191 17.397", "Si -7.702 2.207 7.995", "Si -5.777 3.318 8.755", "Si -5.777 3.312 11.109", "Si -3.852 4.423 11.896", "Si -3.852 4.419 14.253", "Si -1.927 5.529 15.039", "Si -1.928 5.524 17.397", "Si -9.627 5.540 7.995", "Si -7.702 6.652 8.755", "Si -7.702 6.646 11.109", "Si -5.777 1.089 11.896", "Si -5.777 1.085 14.253", "Si -3.852 2.195 15.040", "Si -3.852 2.191 17.397", "H -3.852 2.207 6.500", "H -5.777 5.540 6.500", "H -0.002 2.207 6.500", "H -1.927 5.540 6.500", "H -7.702 2.207 6.500", "H -9.627 5.540 6.500", "Si -7.702 6.635 18.183", "Si -7.702 6.631 20.540", "Si -5.777 1.074 21.326", "Si -5.777 1.070 23.684", "Si -3.851 2.179 24.472", "Si -3.851 2.175 26.831", "Si -1.925 3.284 27.621", "Si -1.924 3.279 29.981", "Si 0.004 4.394 30.771", "Si -11.539 4.393 33.133", "Si -9.615 5.519 33.952", "Si -9.627 3.301 18.183", "Si -9.627 3.297 20.540", "Si -7.703 4.408 21.327", "Si -7.704 4.404 23.685", "Si -5.777 5.514 24.467", "Si -5.777 5.509 26.823", "Si -3.851 6.616 27.610", "Si -3.850 6.608 29.966", "Si -1.942 1.057 30.776", "Si -1.953 1.049 33.141", "Si 0.000 2.147 33.860", "Si -3.852 6.635 18.182", "Si -3.853 6.630 20.540", "Si -1.928 1.072 21.326", "Si -1.929 1.067 23.684", "Si -0.005 2.177 24.469", "Si -0.006 2.171 26.826", "Si -9.632 3.282 27.608", "Si -9.634 3.276 29.962", "Si -7.717 4.388 30.742", "Si -7.726 4.386 33.095", "Si -5.800 5.490 33.830", "Si -5.777 3.302 18.183", "Si -5.777 3.298 20.541", "Si -3.852 4.407 21.327", "Si -3.851 4.403 23.685", "Si -1.926 5.512 24.473", "Si -1.924 5.507 26.831", "Si -0.005 6.621 27.628", "Si -0.005 6.619 29.991", "Si -9.616 1.056 30.761", "Si -9.601 1.056 33.121", "Si -7.660 2.169 33.891", "Si -0.003 6.635 18.183", "Si -0.003 6.630 20.540", "Si -9.628 1.073 21.326", "Si -9.628 1.068 23.683", "Si -7.704 2.179 24.467", "Si -7.705 2.174 26.823", "Si -5.781 3.285 27.606", "Si -5.785 3.281 29.960", "Si -3.858 4.380 30.748", "Si -3.864 4.368 33.101", "Si -1.943 5.473 33.883", "Si -1.927 3.301 18.183", "Si -1.927 3.296 20.541", "Si -0.003 4.407 21.327", "Si -0.002 4.402 23.685", "Si -9.629 5.514 24.474", "Si -9.629 5.510 26.834", "Si -7.700 6.620 27.612", "Si -7.696 6.616 29.969", "Si -5.766 1.061 30.747", "Si -5.752 1.060 33.101", "Si -3.867 2.178 33.982", "Si -9.608 5.521 36.344", "Si -7.639 -0.007 37.115", "Si -6.951 -0.052 39.418", "Si -0.013 2.095 36.195", "Si -9.594 3.217 36.851", "Si -9.608 3.187 39.135", "Si -5.817 5.487 36.163", "Si -3.903 6.565 36.942", "Si -4.335 6.084 39.184", "Si -7.605 2.176 36.253", "Si -5.792 3.370 37.217", "Si -5.982 4.201 39.527", "Si -1.959 5.430 36.228", "Si -0.075 6.554 37.040", "Si -0.489 6.509 39.362", "Si -3.883 2.185 36.387", "Si -1.878 3.214 37.075", "Si -1.465 3.092 39.383", "Pt -2.300 5.265 40.411", "Pt -11.103 1.701 40.481", "Pt -11.180 4.496 40.274", "Pt -1.723 0.755 42.190", "Si -10.027 6.392 41.382", "Si -0.925 4.777 42.452", "Si -3.075 2.366 40.935", "Pt -2.536 3.163 43.430", "Pt -11.073 6.275 43.600", "Pt -10.482 2.125 44.845", "Pt -1.793 5.397 45.136", "Si -9.821 4.526 44.544", "Si -1.192 2.918 45.481", "Si -3.062 0.546 44.104", "Si -0.095 2.467 42.759", "Pt -8.281 4.800 40.372", "Pt -5.227 1.336 40.470", "Pt -4.718 3.984 41.656", "Pt -7.609 0.552 41.910", "Si -3.901 6.458 41.647", "Si -6.941 4.788 42.402", "Si -8.968 2.427 41.285", "Pt -8.206 3.086 43.467", "Pt -5.358 6.225 43.523", "Pt -4.724 2.067 44.913", "Pt -7.555 5.384 45.150", "Si -4.067 4.538 44.557", "Si -6.956 2.919 45.561", "Si -8.841 0.473 44.016", "Si -5.951 2.148 42.805", "Pt -2.478 1.158 46.547", "Pt -11.125 4.328 46.629", "Pt -10.481 0.140 48.031", "Pt -1.800 3.454 48.199", "Si -9.838 2.607 47.628", "Si -1.174 0.973 48.625", "Si -3.079 5.241 47.151", "Si -0.178 0.328 45.985", "Pt -2.472 5.855 49.625", "Pt -11.104 2.452 49.676", "Pt -10.495 4.821 51.179", "Pt -1.780 1.503 51.172", "Si -9.821 0.681 50.695", "Si -1.231 5.729 51.818", "Si -3.085 3.313 50.243", "Si -0.193 5.005 49.117", "Pt -2.461 3.920 52.719", "Pt -11.122 0.528 52.673", "Pt -10.461 2.881 54.221", "Pt -1.799 6.273 54.267", "Si -9.849 5.413 53.706", "Si -1.187 3.741 54.781", "Si -3.072 1.388 53.234", "Si -0.204 3.002 52.306", "Pt -8.269 1.156 46.547", "Pt -5.337 4.373 46.639", "Pt -4.711 0.131 48.035", "Pt -7.574 3.476 48.182", "Si -4.054 2.616 47.614", "Si -6.973 0.978 48.618", "Si -8.885 5.240 47.133", "Si -5.983 0.302 45.994", "Pt -8.251 5.853 49.632", "Pt -5.331 2.438 49.654", "Pt -4.718 4.812 51.173", "Pt -7.555 1.508 51.166", "Si -4.046 0.677 50.688", "Si -7.005 5.729 51.817", "Si -8.861 3.320 50.239", "Si -5.976 5.006 49.134", "Pt -8.235 3.920 52.719", "Pt -5.348 0.528 52.673", "Pt -4.686 2.881 54.221", "Pt -7.574 6.273 54.267", "Si -4.074 5.413 53.706", "Si -6.962 3.741 54.781", "Si -8.847 1.388 53.234", "Si -5.978 3.001 52.304"], "doped": ["Si -3.852 2.207 7.657", "Si -1.927 3.318 8.417", "Si -1.966 3.291 10.772", "Si -0.046 4.399 11.560", "Si -0.078 4.377 13.918", "Si -9.706 5.485 14.705", "Si -9.738 5.463 17.063", "Si -5.777 5.540 7.657", "Si -3.852 6.652 8.417", "Si -3.891 6.625 10.772", "Si -1.971 1.065 11.560", "Si -2.002 1.043 13.918", "Si -0.082 2.151 14.705", "Si -0.114 2.129 17.063", "Si -0.002 2.207 7.657", "Si -9.626 3.318 8.417", "Si -9.666 3.291 10.772", "Si -7.745 4.399 11.560", "Si -7.777 4.377 13.918", "Si -5.856 5.485 14.705", "Si -5.889 5.463 17.063", "Si -1.927 5.540 7.657", "Si -0.002 6.652 8.417", "Si -0.042 6.625 10.772", "Si -9.670 1.065 11.560", "Si -9.702 1.043 13.918", "Si -7.781 2.151 14.704", "Si -7.813 2.129 17.062", "Si -7.702 2.207 7.657", "Si -5.777 3.318 8.417", "Si -5.816 3.291 10.772", "Si -3.896 4.399 11.560", "Si -3.927 4.377 13.918", "Si -2.007 5.485 14.705", "Si -2.039 5.463 17.063", "Si -9.626 5.540 7.657", "Si -7.702 6.652 8.417", "Si -7.741 6.625 10.772", "Si -5.820 1.065 11.560", "Si -5.852 1.043 13.918", "Si -3.932 2.151 14.705", "Si -3.964 2.129 17.064", "H -3.852 2.207 6.162", "H -5.777 5.540 6.162", "H -0.002 2.207 6.162", "H -1.927 5.540 6.162", "H -7.701 2.207 6.162", "H -9.626 5.540 6.162", "Si -7.818 6.571 17.849", "Si -7.850 6.549 20.207", "Si -5.930 0.988 20.995", "Si -5.963 0.967 23.353", "Si -4.042 2.072 24.140", "Si -4.074 2.047 26.498", "Si -2.156 3.152 27.287", "Si -2.191 3.121 29.646", "Si -0.284 4.241 30.431", "Si -11.880 4.216 32.788", "Si -9.957 5.327 33.525", "Si -9.742 3.237 17.850", "Si -9.774 3.215 20.209", "Si -7.854 4.324 20.997", "Si -7.887 4.304 23.355", "Si -5.964 5.409 24.143", "Si -5.994 5.388 26.502", "Si -4.071 6.489 27.291", "Si -4.096 6.461 29.652", "Si -2.199 0.909 30.480", "Si -2.236 0.886 32.863", "Si -0.300 1.998 33.602", "Si -3.968 6.570 17.850", "Si -4.001 6.548 20.208", "Si -2.080 0.988 20.995", "Si -2.113 0.964 23.353", "Si -0.193 2.073 24.139", "Si -0.227 2.050 26.496", "Si -9.858 3.165 27.282", "Si -9.895 3.146 29.637", "Si -7.965 4.265 30.392", "Si -8.000 4.255 32.733", "Si -6.059 5.316 33.547", "Si -5.893 3.237 17.850", "Si -5.926 3.215 20.209", "Si -4.005 4.322 20.995", "Si -4.038 4.298 23.353", "Si -2.117 5.405 24.139", "Si -2.150 5.378 26.496", "Si -0.240 6.494 27.288", "Si -0.281 6.469 29.648", "Si -9.905 0.912 30.402", "Si -9.946 0.889 32.748", "Si -7.995 2.010 33.408", "Si -0.118 6.570 17.850", "Si -0.150 6.549 20.208", "Si -9.779 0.989 20.995", "Si -9.811 0.968 23.354", "Si -7.891 2.079 24.140", "Si -7.923 2.062 26.497", "Si -5.998 3.161 27.288", "Si -6.026 3.141 29.648", "Si -4.103 4.235 30.450", "Si -4.125 4.205 32.816", "Si -2.233 5.324 33.659", "Si -2.043 3.237 17.851", "Si -2.075 3.214 20.209", "Si -0.154 4.323 20.996", "Si -0.186 4.301 23.355", "Si -9.816 5.412 24.146", "Si -9.849 5.394 26.506", "Si -7.922 6.506 27.283", "Si -7.949 6.494 29.639", "Si -6.009 0.914 30.437", "Si -6.020 0.894 32.799", "Si -4.140 2.016 33.720", "Si -10.024 5.292 35.877", "Si -8.057 -0.234 36.369", "Si -5.919 -2.114 40.003", "Si -0.328 1.960 35.971", "Si -9.896 3.057 36.621", "Si -9.557 3.025 38.954", "Si -6.094 5.269 35.898", "Si -4.230 6.398 36.813", "Si -4.423 6.237 39.174", "Si -8.016 2.005 35.709", "Si -6.232 3.067 36.780", "Si -6.950 2.694 39.078", "Si -2.268 5.292 36.047", "Si -0.350 6.422 36.814", "Si -0.480 6.474 39.200", "Si -4.182 2.000 36.149", "Si -2.177 3.080 36.925", "Si -1.552 3.159 39.248", "Pt -2.282 5.331 40.355", "Pt -11.066 1.634 40.367", "Pt -11.169 4.435 40.093", "Pt -1.668 0.829 42.115", "Si -10.025 6.329 41.341", "Si -0.848 4.809 42.348", "Si -3.058 2.469 40.924", "Pt -2.411 3.193 43.502", "Pt -11.058 6.323 43.554", "Pt -10.427 2.184 44.829", "Pt -1.739 5.483 45.133", "Si -9.799 4.589 44.522", "Si -1.130 2.959 45.524", "Si -2.961 0.637 44.084", "Si -0.031 2.514 42.700", "Pt -8.402 4.649 40.647", "Pt -5.215 1.521 40.482", "Pt -4.566 4.078 41.930", "Pt -7.583 0.623 42.067", "Si -3.853 6.587 41.602", "Si -6.852 4.935 42.434", "Si -9.023 2.386 41.328", "Pt -8.145 3.167 43.458", "Pt -5.272 6.386 43.560", "Pt -4.646 2.115 44.981", "Pt -7.517 5.459 45.120", "Si -3.985 4.622 44.546", "Si -6.908 2.963 45.538", "Si -8.848 0.530 44.054", "Si -5.902 2.214 42.864", "Pt -2.419 1.190 46.601", "Pt -11.077 4.393 46.625", "Pt -10.440 0.188 48.039", "Pt -1.768 3.509 48.176", "Si -9.808 2.654 47.617", "Si -1.144 0.989 48.654", "Si -3.038 5.297 47.135", "Si -0.120 0.387 45.977", "Pt -2.451 5.868 49.661", "Pt -11.080 2.478 49.672", "Pt -10.480 4.829 51.175", "Pt -1.767 1.533 51.163", "Si -9.807 0.697 50.695", "Si -1.224 5.731 51.827", "Si -3.060 3.345 50.227", "Si -0.166 5.043 49.113", "Pt -2.461 3.920 52.719", "Pt -11.122 0.528 52.674", "Pt -10.461 2.881 54.221", "Pt -1.799 6.273 54.267", "Si -9.849 5.413 53.706", "Si -1.187 3.741 54.781", "Si -3.072 1.388 53.234", "Si -0.196 3.018 52.303", "Pt -8.219 1.206 46.552", "Pt -5.303 4.419 46.609", "Pt -4.669 0.153 48.072", "Pt -7.541 3.504 48.167", "Si -4.029 2.656 47.606", "Si -6.939 0.999 48.630", "Si -8.832 5.292 47.124", "Si -5.923 0.333 46.025", "Pt -8.229 5.876 49.632", "Pt -5.306 2.472 49.647", "Pt -4.711 4.817 51.181", "Pt -7.540 1.527 51.163", "Si -4.035 0.699 50.696", "Si -7.003 5.732 51.820", "Si -8.831 3.346 50.231", "Si -5.951 5.025 49.130", "Pt -8.235 3.920 52.719", "Pt -5.348 0.528 52.674", "Pt -4.686 2.881 54.221", "Pt -7.573 6.273 54.267", "Si -4.074 5.413 53.706", "Si -6.962 3.741 54.781", "Si -8.847 1.388 53.234", "Si -5.974 3.011 52.307", "Cl -8.085 -0.082 38.447"]}, "notes_on_the_results": {"warnings": ["At the interface r²SCAN puts Cl 0.27 eV lower in place of Si, so the main values aren't those of its lowest site.", "In r²SCAN the segregation energy from Si changes by +0.32 eV at the lower density, so the main value isn't a lone dopant's.", "Inside PtSi, r²SCAN puts Cl 2.04 eV lower in place of Si, so the main value from there isn't counted from its lowest site.", "In r²SCAN the segregation energy from PtSi changes by −0.19 eV at the lower density, so the main value isn't a lone dopant's."]}, "run_times": ["r²SCAN relaxation in our DFT code, 63 runs (210 to 211 atoms): 241 to 1,209 s each on 16 vCPUs (AMD EPYC, Intel Xeon).", "search of the dopant's sites with the learned potential PET-MAD (210 atoms): 1,512 s on 16 vCPUs (AMD EPYC).", "r²SCAN single point in our DFT code, 25 runs (2 to 211 atoms): 3 to 747 s each on 16 vCPUs (AMD EPYC).", "run in our DFT code that needed a larger machine, 4 runs (211 atoms): 608 to 3,741 s each on 16 vCPUs (AMD EPYC).", "r²SCAN relaxation in our DFT code, 9 runs (211 to 421 atoms): 447 to 1,607 s each on 32 vCPUs (AMD EPYC).", "HSE06 single point in our DFT code, 5 runs (210 to 211 atoms): 348 to 380 s each on 32 vCPUs (AMD EPYC).", "HSE06 single point in our DFT code, 6 runs (2 to 211 atoms): 7 to 250 s each on 16 vCPUs (AMD EPYC).", "r²SCAN single point in our DFT code, 4 runs (420 to 421 atoms): 412 to 655 s each on 32 vCPUs (AMD EPYC).", "r²SCAN band edges of a bulk crystal in our DFT code, 2 runs (2 atoms): 5 s each on 16 vCPUs (AMD EPYC).", "HSE06 band edges of a bulk crystal in our DFT code (2 atoms): 7 s on 16 vCPUs (AMD EPYC)."]}